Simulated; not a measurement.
{"formula": "Ba4HfO6", "space_group": "R-3c", "property": "pair of antisites", "of": {"defect": "Ba and Hf on each other's sites", "charge": 0}, "method": {"name": "r²SCAN supercell, relaxed in a fixed cell", "program": "dft", "known_error": "It wasn't checked against measurement; in our tests larger cells changed it by up to 0.52 eV, and may change it by more where the two atoms aren't neighbours or leave their sites."}, "notes": ["Two nearby atoms of unlike elements, from among Ba and Hf, were exchanged in a supercell of 66 atoms that repeats every 10.4 Å, and all atoms were relaxed in the fixed cell.", "Only the neutral defect was calculated, though in a crystal with a gap a charged one may cost less.", "An element's sites are numbered in the order in which the structure lists them.", "The values leave out spin–orbit coupling.", "The remaining notes are on the crystal's structure and ground state.", "The gap in r²SCAN is typically 20 to 30% too narrow, by our tests."], "values": {"energy_to_exchange_two_nearby_atoms_eV": 1.47}, "structure": {"cell": {"a": 10.391, "c": 12.909}, "sites": [["Ba", "6a", 0, 0, 0.25], ["Ba", "18e", 0.3612, 0, 0.25], ["Hf", "6b", 0, 0, 0], ["O", "36f", 0.0229, 0.1762, 0.4043]], "relaxed_in": "r²SCAN", "starting_structure": "a calculated one from the Alexandria database"}, "ground_state": {"method": "r²SCAN", "program": "dft", "energy_above_hull_meV_per_atom": 58, "magnetic_order": "none"}, "notes_on_the_results": {"notes": ["The cheapest pair is Ba1–Hf (3.23 Å), whose exchange takes 1.47 eV.", "The mean distance to the atoms that were nearest to each site goes from 2.63 to 2.12 Å with Hf on Ba1's site (6 O, which end at 2.01 to 2.22 Å) and from 2.12 to 2.65 Å with Ba on Hf's site (6 O). The distances that shorten by 0.4 Å or more, to under 3.6 Å, are 3 Hf–O from 2.63 to 2.01 Å, 3 Hf–O from 2.63 to 2.22 Å, 3 Ba–O from 4.86 to 3.20 Å, 3 O–O from 4.00 to 2.95 Å, 3 O–O from 3.63 to 3.07 Å, 3 O–O from 4.85 to 3.29 Å and 3 more, which may include new bonds. In all, 3 O move by 1.6 Å.", "The crystal's gap in r²SCAN is 3.52 eV, and the swap leaves no level deep in it, and no free electrons or holes. Its empty levels lie down to about 0.1 eV under the conduction band.", "A learned potential (PET-OMat) gave DFT its first guess, and found no other low minimum by pushing the atoms around this pair, leaving aside any in which it goes back. A further pair was relaxed only with that potential, which puts Ba2–Hf (3.50 Å) higher, though it can misrank them."]}, "run_times": {"this_property": ["The learned potential PET-OMat, relaxations of a supercell with an antisite pair (66 atoms, 2 defect positions): 39 s on 16 vCPUs (AMD EPYC).", "r²SCAN relaxation in a fixed cell, 2 runs (66 atoms, 9 k-points, 6 steps): 40 to 67 s each on 16 vCPUs (Intel Xeon).", "r²SCAN single point, 3 runs (66 atoms): from 16 s (9 k-points, spin-polarised) to 34 s (18 k-points) on 16 vCPUs, summing to 80 s.", "r²SCAN single point, 2 runs (22 atoms): 13 s (27 k-points) and 21 s (54 k-points) on 4 vCPUs (Intel Xeon).", "Together these used 63 vCPU-minutes.", "Its runs, timed or not, include those on the perfect crystal."]}}